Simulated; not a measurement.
{"title": "Infrared bands before and after a step. H* + H* → H₂(g), at two bonded surface atoms (Si–H and Si–H) on H-covered Si(110)", "sort": "recombinative desorption", "process": "epitaxy on Si from the vapour, or its doping, pretreatment or contamination", "equation": "H* + H* → H₂(g)", "surface": "H-covered Si(110): unreconstructed. Each dangling bond bears H. The site is two bonded surface atoms (Si and Si), which each bear H. In the equation, * marks a group on the surface.", "series": [{"series": "recombinative desorption, as the face changes (reaction: H* + H* → H₂(g); crystal: Si; cover of the other sites: H)", "what_changes": "the face", "here": "(110), at two bonded surface atoms (Si–H and Si–H)"}, {"series": "recombinative desorption, as the reaction changes (crystal: Si; face: (110); cover of the other sites: H; site: two bonded surface atoms)", "what_changes": "the reaction", "here": "H* + H* → H₂(g), at two bonded surface atoms (Si–H and Si–H)"}, {"series": "recombinative desorption, as the crystal changes (reaction: H* + H* → H₂(g); face: (110); cover of the other sites: H; site: two bonded surface atoms)", "what_changes": "the crystal", "here": "Si, at two bonded surface atoms (Si–H and Si–H)"}, {"series": "recombinative desorption, as the site changes (reaction: H* + H* → H₂(g); crystal: Si; face: (110); cover of the other sites: H)", "what_changes": "the site", "here": "at two bonded surface atoms (Si–H and Si–H)"}, {"series": "recombinative desorption, as the site's atoms change (reaction: H* + H* → H₂(g); crystal: Si; face: (110); cover of the other sites: H; site: two bonded surface atoms)", "what_changes": "the site's atoms", "here": "at two bonded surface atoms (Si–H and Si–H)"}], "method": {"structures": "The slab has 5 atomic layers, and was built at the bulk's r²SCAN+rVV10 lattice constants. Its lowest layer is held, as is the underside's ending of H. The top's reconstruction and cover were chosen, and weren't tested against others. A learned potential (or in a few steps a rule) proposed the step's product, and r²SCAN+rVV10 in our DFT code relaxed it and the surface before the step. Lower forms may exist. The periodic cell is 11.53 by 10.87 Å at 90°, with about 10 Å of vacuum along z. For this record each method relaxed all but the 24 held atoms again, in that same cell, by our quasi-Newton optimiser on VASP's forces, to 0.015 eV/Å unless a doubt says otherwise.", "dft": "Plane-wave PAW DFT in VASP 6.6.1, with a cutoff of 520 eV, a 2×2 mesh of k-points shifted from Γ by 0.5 and 0.5 of a step, Gaussian smearing of 0.02 eV, a dipole correction, and no spin unless a note says so. A value is r²SCAN+rVV10's unless it names another method.", "vibrations": "Each method's force constants are from central differences of its forces, at ±0.03 Å, or ±0.015 Å for an H on C, N, O, F or another H. Only the atoms whose positions are listed move: the added and the reacting groups, some other groups whose bond to H the step stretches, shortens or turns, and some of the atoms that hold them. The others are held in place, and atoms that a translation of the slab relates share their constants.", "bands": "A band gathers nearby modes with one assignment, and gives their summed intensity and their mean wavenumber, weighted by the intensities of r²SCAN+rVV10's modes. Another method's modes, and those with every moving H replaced by D, are matched by overlap, and left out where that is poor. Modes under 300 cm⁻¹ aren't given, nor the slab's own, nor most that are dark because like groups move out of phase. A band's coupling is the kinetic energy that the held neighbours would have as free masses, as a share of its own. It's stated from 4%, where the band is less sure, and the band is left out from 8%, or from 30% for a ligand's own motion. Some that are given still lie among the slab's own phonons, and would mix with them.", "assignments": "Our code makes the assignments, by each bond's share of the potential energy and the bends' kinetic energies. Shares are rough for bends, and for bonds in a ring or a bridge, so a name with a share under half is unsure too. “On” lists a group's bonded neighbours, and a dash says nothing of a bond's order. A force constant is the Cartesian one between the bond's two atoms, along the bond, and not a valence one.", "intensities": "An intensity is the usual double-harmonic one, per mole of cells, for only the named directions of the field. The normal one is from the slope of the whole cell's dipole, so it includes the slab's screening, and is that for a field in the vacuum. That slope is found from the forces in fields of ±0.1 V/Å. The in-plane one sums both directions, from PBEsol's Born charges by perturbation theory, with no dipole correction. These are rough on so few k-points, and what their sum misses zero by is taken off the slab's own heavy atoms. ", "anharmonicity": "“With anharmonicity” is an estimate for stretches of H, which takes each bond as a Morse oscillator whose exponent is from DFT's forces at ±0.06 Å, with one exponent for all of a carbon's H. It's rough for hydrogen-bonded groups."}, "known_errors": ["Against 31 measured bands of groups on semiconductors, r²SCAN+rVV10's wavenumbers (with anharmonicity for stretches of H, and otherwise harmonic) are a median 0.6% off, or 12 cm⁻¹, with 12 too high. 30 are within 6%, and the worst is 7% off. Of 23 differences of 20 cm⁻¹ or more between like bands, 23 have the right sign, and their median error is 30%. That passed our marks, which were a median of 2.5%, nine in ten within 6%, four signs in five, and differences to 50%.", "Intensities weren't checked on surfaces. In 21 measured bands of 8 small gases, r²SCAN+rVV10's are a median 18% off, and lie between 0.7 and 1.6 times the measured ones, which are themselves unsure by 10 to 20%.", "On 10 structures, letting one more shell of atoms move moved the bands above 1200 cm⁻¹ by a median of under 0.1% (at most 0.9%), and moved or split the lower ones by a median 0.7% (at most 7.4%). The former's intensities of over 10 km/mol changed by a median of under 1% (at most 87%).", "On 10 structures, a cutoff of 800 eV with finer grids (or on a metal a finer k-mesh and semicore shells) moved the bands above 1200 cm⁻¹ by a median 0.4% (at most 0.9%), and moved or split the lower ones by a median 0.2% (at most 2.1%). The former's intensities of over 10 km/mol changed by a median 3% (at most 25%).", "Wavenumbers are unscaled, and are for this one structure at rest, with its periodic images moving in phase. Overtones, Fermi resonances, line widths, temperature, other conformers and sites, and coupling to groups that are held are all left out."], "before_the_step": {"moving_atoms": "Si₂H₂", "modes_given": "6 of 12", "bands": [{"assignment": "Si–H stretch of SiH on three Si", "at": "Si2 Si5", "modes": 2, "harmonic_per_cm": {"r²SCAN+rVV10": 2143, "rev-vdW-DF2": 2070, "PBEsol": 2083}, "range_per_cm": [2142, 2147], "by_field_per_cm": {"normal": 2147, "in_plane": 2142}, "with_anharmonicity_per_cm": 2063, "harmonic_with_D_per_cm": 1541, "bond_Å": {"r²SCAN+rVV10": 1.495, "rev-vdW-DF2": 1.508, "PBEsol": 1.508}, "force_constant_eV_per_Å2": 15.8}, {"assignment": "bend of SiH on three Si", "at": "Si2 Si5", "modes": 4, "harmonic_per_cm": {"r²SCAN+rVV10": 634, "rev-vdW-DF2": 611, "PBEsol": 595}, "range_per_cm": [610, 645], "harmonic_with_D_per_cm": 470}], "agreement": "rev-vdW-DF2's wavenumbers lie a mean 3.5% below r²SCAN+rVV10's. PBEsol's wavenumbers lie a mean 4.5% below r²SCAN+rVV10's.", "positions_Å": "Si2 3.84 1.37 13.63; Si5 5.76 2.71 13.63; H83 5.76 3.58 14.84; H84 3.84 0.49 14.84"}, "difference_spectrum": {"about": "r²SCAN+rVV10's harmonic spectrum of the moving groups alone, after the step less before, for a field along the normal, with Gaussian lines 20 cm⁻¹ wide at half height. These are its largest peaks above 950 cm⁻¹ that come from the bands given, each as the km/mol of one line of the same height. A band that only shifts makes a loss beside a gain, though one of the two can be too low or too weak to be listed. Gases aren't included. Nor are any groups that were held, whose intensities can change by as much or more, as an adsorbate screens or turns them.", "peaks": [{"per_cm": 2147, "mostly": "Si–H stretch of SiH on three Si"}]}, "notes": ["No bands were calculated after the step, where the reacting site has only bare atoms."], "run_times": ["r²SCAN+rVV10 relaxation in VASP, after a rough warm-up in PBEsol (84 atoms): 298 s on 32 vCPUs (AMD EPYC).", "r²SCAN+rVV10 force constants and dipole derivatives by finite differences in VASP, after a rough warm-up in PBEsol (84 atoms): 2,603 s on 32 vCPUs (AMD EPYC).", "r²SCAN+rVV10 forces in two fields along the normal in VASP, after a rough warm-up in PBEsol (84 atoms): 418 s on 32 vCPUs (AMD EPYC).", "rev-vdW-DF2 relaxation in VASP, after a rough warm-up in PBEsol (84 atoms): 430 s on 16 vCPUs (AMD EPYC).", "rev-vdW-DF2 force constants and dipole derivatives by finite differences in VASP, after a rough warm-up in PBEsol (84 atoms): 3,425 s on 16 vCPUs (AMD EPYC).", "rev-vdW-DF2 forces in two fields along the normal in VASP, after a rough warm-up in PBEsol (84 atoms): 452 s on 16 vCPUs (AMD EPYC).", "PBEsol relaxation in VASP, after a rough warm-up in PBEsol (84 atoms): 205 s on 16 vCPUs (AMD EPYC).", "PBEsol force constants and dipole derivatives by finite differences in VASP, after a rough warm-up in PBEsol (84 atoms): 1,738 s on 16 vCPUs (AMD EPYC).", "PBEsol Born charges by perturbation theory in VASP, after a rough warm-up in PBEsol (84 atoms): 1,417 s on 16 vCPUs (AMD EPYC).", "PBEsol forces in two fields along the normal in VASP, after a rough warm-up in PBEsol (84 atoms): 287 s on 16 vCPUs (AMD EPYC)."]}